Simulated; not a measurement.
{"film": "amorphous Al₃O₃N", "guest": "Fe", "charge": "+1", "method": "Plane-wave PAW DFT in our DFT code, at Γ, in fixed periodic cells with one added atom of the guest. Many starts were proposed by a learned potential, and r²SCAN found every structure here, with a cutoff of 330 eV, coarse grids and a held total spin. Energies are single points at those structures, with a free spin and the program's search for lower electronic states, in r²SCAN, r²SCAN+rVV10 and PBEsol at 570 eV, and in HSE06 and DD-PBE0 at 510 eV. (The cutoffs are smooth, and the program's warnings quote their upper ends, 10% higher.) Another method may prefer another site, spin or path than r²SCAN's. DD-PBE0 is PBE0 with 1/ε∞ of exact exchange, here 0.31. A full shell with a wide gap was tested for a magnetic state only in r²SCAN. There is no spin–orbit coupling, and no thermal or zero-point term. A cell's highest filled and lowest empty Kohn–Sham levels are given where they lie at the guest, shifted for its images, which can put them outside the gap.", "cells": "The film is modelled by 6 periodic cells, with no surface, which were chosen from 12 for a low energy and a wide gap. First the learned potential PET-MAD-S 1.6 quenched them from the melt at a median rate of about 60 K/ps, with springs to keep hot anions from pairing. r²SCAN, in an earlier build of our DFT code, then aged each by keeping whichever of over 100 local disturbances lowered it, and r²SCAN+rVV10 relaxed it to zero stress. This record uses 2 of them.", "check_against_measurements": "This film and charge haven't been checked. In the method's main check, which it missed, singly charged ions' barriers in SiO₂ and As₂Se₃ were about a quarter too low. Six looser comparisons were from 56% too low to 31% too high, and four disputed or doubtful measurements were missed by factors of 2 to 9.", "known_errors": "Cells' barriers scatter by a median 21% of their mean. A missed chain leaves a barrier too high, and a missed site too low. Searched twice as hard from another seed, 11 barriers under 2.8 eV moved by a mean of 7% (37% at worst). Higher ones are usually too high: 11 moved by a mean of 12% (39% at worst), mostly downwards. The RPA, at r²SCAN's structures, differed from 113 full shells' barriers by a mean of 4%, and VASP's r²SCAN from 14 barriers by 1%. In cells four times as large, 9 barriers at charge +1 moved by a mean of 1.4%, and 3 other saddles weren't found again. Real films have rarer and deeper traps, and other defects, than a few small cells do.", "film_alone": {"atoms_in_a_cell": {"Al": 48, "N": 16, "O": 48}, "density_g_per_cm3": 3.19, "r²SCAN_permittivity_at_Γ_as_a_median_of_three_cells": {"static": 8.93, "optical": 3.19}, "gap_at_Γ_eV": {"r²SCAN": 3.8, "r²SCAN+rVV10": 3.74, "PBEsol": 3.14, "HSE06": 4.7, "DD-PBE0": 5.99}}, "definitions": "A cell's barrier is the highest top on the lowest chain of hops found that takes the guest from its lowest site to a site at least 10 Å away, and counts from the lowest site. The search, in r²SCAN, pulled the guest from the low sites in many directions, ran elastic bands between some of them, converged the saddles that mattered, and relaxed to both sides of each. The other methods were run only at the first site and r²SCAN's one or two highest tops, so they can miss their own highest. It's that atom's own barrier, with no field and no other defect. The charge is the whole cell's, and the barrier has no correction for its images. The film's strain energy is that of its atoms as they stand, with the guest taken away, over the untouched film. Its lasting change compares the last site with the first, each emptied and relaxed. Two of the film's atoms count as bonded up to 0.33 Å over their covalent radii's sum, unless both are Si, Ge, B or P and they share two or more N, O or C neighbours. A bond is listed as broken or made only if their distance also changes by over 0.5 Å, and a metal's contacts with metals, Si or Ge aren't listed.", "this_charge's_mean_energy_over_the_stablest_at_mid-gap_eV": {"r²SCAN": 0.0, "HSE06": 0.12}, "mean_barrier_eV": {"r²SCAN": 2.26, "r²SCAN+rVV10": 2.28, "PBEsol": 2.06, "HSE06": 2.24, "DD-PBE0": 2.25}, "methods_spread_percent_of_r²SCAN's": 10, "methods_agree_on_the_cells'_order": true, "rates": {"about": "log₁₀ of the rate a second of such a move, from each method's mean barrier, with an assumed prefactor of 10¹³ a second, no field, and the film and the charge unchanged. An error of 0.2 eV is 1.5 powers of ten at 400 °C.", "100 °C": {"r²SCAN": -17.5, "r²SCAN+rVV10": -17.8, "PBEsol": -14.8, "HSE06": -17.3, "DD-PBE0": -17.4, "r²SCAN's_slowest_and_fastest_cells": [-19.8, -15.1]}, "400 °C": {"r²SCAN": -3.9, "r²SCAN+rVV10": -4.1, "PBEsol": -2.4, "HSE06": -3.8, "DD-PBE0": -3.8, "r²SCAN's_slowest_and_fastest_cells": [-5.2, -2.6]}}, "by_cell": {"cell 1": {"search": "6 paths that a learned potential proposed, 315 pulls and 11 bands met 108 sites and 37 converged saddles, in 9,367 force calls, of which the last 3,918 gained little or nothing.", "barrier_eV": {"r²SCAN": 2.43, "r²SCAN+rVV10": 2.43, "PBEsol": 2.07, "HSE06": 2.41, "DD-PBE0": 2.46, "r²SCAN in VASP 6.6.1": 2.44}, "r²SCAN": {"lowest_site": {"film's_bonds_changed": {"broken": {"Al–O": 1}}, "neighbours_Å": "O 1.86, N 1.94, O 2.33, O 2.35, Al 2.40", "guest's_Bader_charge_e": 0.67, "cell's_moment_μB": 3.0, "guest's_Hirshfeld_moment_μB": 2.91, "highest_filled_level": {"over_the_film's_valence_edge_eV": 1.23, "share_on_the_guest": 0.79}, "lowest_empty_level": {"over_the_film's_valence_edge_eV": 3.29, "share_on_the_guest": 0.75}, "film's_strain_energy_eV": 1.32, "atoms_within_3.6_Å_of_the_guest_xyz": "O -0.54 -1.14 -1.37; N 1.06 1.41 0.79; O -1.58 0.62 1.60; O -0.10 -1.60 1.71; Al 1.94 0.89 -1.11; Al -0.17 1.58 2.35; Al -1.89 -1.21 1.86; Al 0.71 -1.34 -2.60; O 2.16 -0.47 -2.27; Al -2.13 -1.95 -1.37; Al 1.01 3.05 -0.12; N 1.40 2.47 -1.85; N -2.91 -1.73 0.31; Al 1.29 -1.29 2.96; Al 0.60 -3.20 1.29; Al 2.46 1.56 1.96; O -0.62 3.46 -0.57; N -1.90 1.66 -2.52"}, "highest_top": {"distance_from_the_lowest_site_Å": 5.4, "film's_bonds_changed_since_then": {"broken": {"Al–O": 1}, "made": {"Al–O": 1}}, "neighbours_Å": "O 2.07, N 2.11, O 2.27, N 2.33, Al 2.37, Al 2.47, N 2.52, Al 2.53, O 2.54, Al 2.60", "guest's_Bader_charge_e": 0.5, "cell's_moment_μB": 3.0, "guest's_Hirshfeld_moment_μB": 2.65, "highest_filled_level": {"over_the_film's_valence_edge_eV": 1.48, "share_on_the_guest": 0.78}, "film's_strain_energy_eV": 2.19, "atoms_within_3.6_Å_of_the_guest_xyz": "O -0.13 -1.10 1.75; N -0.72 0.08 -1.98; O 1.82 -0.48 -1.27; N 1.61 0.99 1.36; Al -0.77 1.54 1.63; Al -2.33 0.34 -0.75; N -2.21 0.58 1.08; Al 2.48 -0.33 0.40; O -0.14 2.52 0.31; Al 1.16 1.26 -1.96; Al 0.62 -2.49 0.95; Al -0.11 -1.77 -2.29; O 0.37 -2.84 -0.83; Al 1.68 2.80 0.43; O 2.42 -2.06 0.98; O 2.46 2.07 -0.97; Al -2.65 -0.97 1.90; O -2.64 2.05 -1.14; O 0.11 2.82 -2.19"}, "hops": [{"top_eV": 2.08, "neighbours_at_the_top_Å": "O 1.97, N 2.25, O 2.28, O 2.28, Al 2.40, O 2.53, Al 2.62, Al 2.77", "next_site_eV": 1.2, "neighbours_there_Å": "O 2.12, O 2.14, O 2.19, O 2.20, N 2.38, Al 2.52, Al 2.64", "guest_moves_Å": 4.7, "film's_largest_move_Å": 0.4, "lesser_sites_passed": 5}, {"top_eV": 2.43, "neighbours_at_the_top_Å": "O 2.07, N 2.11, O 2.27, N 2.33, Al 2.37, Al 2.47, N 2.52, Al 2.53, O 2.54, Al 2.60", "next_site_eV": 0.82, "neighbours_there_Å": "O 1.79, N 1.86, O 2.13, Al 2.57, Al 3.12", "guest_moves_Å": 6.4, "film's_largest_move_Å": 1.8, "lesser_sites_passed": 10}, {"top_eV": 1.47, "neighbours_at_the_top_Å": "O 1.79, N 1.87, O 2.06, Al 2.49", "next_site_eV": 0.69, "neighbours_there_Å": "O 2.00, N 2.02, O 2.17, N 2.26, O 2.39, Al 2.53, Al 2.58", "guest_moves_Å": 0.9, "film's_largest_move_Å": 1.5, "lesser_sites_passed": 1}, {"top_eV": 1.82, "neighbours_at_the_top_Å": "O 2.00, N 2.07, O 2.10, O 2.24, Al 2.25, Al 2.30, Al 2.55", "next_site_eV": 0.31, "neighbours_there_Å": "N 1.83, O 1.90, O 2.30, Al 2.36", "guest_moves_Å": 3.6, "film's_largest_move_Å": 0.8, "lesser_sites_passed": 1}, {"top_eV": 2.31, "top_is": "a site with next to no barrier beside it", "neighbours_at_the_top_Å": "N 2.00, O 2.00, Al 2.28, O 2.28, O 2.29, Al 2.31, Al 2.39, N 2.51, Al 2.94", "next_site_eV": 0.7, "neighbours_there_Å": "O 2.02, O 2.03, O 2.13, O 2.19, O 2.25, Al 2.35, Al 2.45", "guest_moves_Å": 3.6, "film's_largest_move_Å": 1.1, "lesser_sites_passed": 2}, {"top_eV": 1.67, "neighbours_at_the_top_Å": "O 1.80, O 1.88, O 2.35, Al 2.37, Al 2.64", "next_site_eV": 1.47, "neighbours_there_Å": "O 1.80, O 1.91, O 1.99, Al 2.33, Al 2.36", "guest_moves_Å": 1.4, "film's_largest_move_Å": 0.6}], "film's_bonds_changed_at_the_end": {"broken": {"Al–O": 6, "Al–N": 1}, "made": {"Al–O": 5, "Al–N": 1}}, "lasting_change_in_the_film_eV": -0.59}}, "cell 2": {"search": "174 pulls and 8 bands met 68 sites and 10 converged saddles, in 4,487 force calls, of which the last 3,835 gained little or nothing.", "barrier_eV": {"r²SCAN": 2.08, "r²SCAN+rVV10": 2.12, "PBEsol": 2.06, "HSE06": 2.07, "DD-PBE0": 2.03}, "r²SCAN": {"lowest_site": {"film's_bonds_changed": "none", "neighbours_Å": "N 2.00, O 2.13, O 2.15, O 2.58", "guest's_Bader_charge_e": 0.76, "cell's_moment_μB": 3.0, "guest's_Hirshfeld_moment_μB": 2.89, "highest_filled_level": {"over_the_film's_valence_edge_eV": 2.17, "share_on_the_guest": 0.73}, "film's_strain_energy_eV": 0.93, "atoms_within_3.6_Å_of_the_guest_xyz": "N 0.73 0.80 -1.69; O 0.37 -1.13 1.77; O -1.93 -0.70 0.66; Al -0.78 1.93 -1.51; O 1.93 1.65 0.44; Al 1.92 -0.64 -1.68; O -0.52 1.97 1.99; Al -1.27 -1.01 2.34; N 1.85 -2.18 -0.58; O -2.23 0.90 -1.73; Al 1.91 -1.85 1.35; Al 0.74 2.81 1.08; Al -2.30 -2.24 -0.22; N -0.58 3.24 -0.23; Al 2.34 1.92 -1.32; O -1.16 -2.78 -1.59; Al 0.43 -3.36 -0.85; Al -3.47 0.29 -0.54; Al -1.82 2.79 1.15; Al 2.98 0.99 1.66"}, "highest_top": {"distance_from_the_lowest_site_Å": 4.7, "film's_bonds_changed_since_then": {"broken": {"Al–O": 2}, "made": {"Al–O": 1}}, "neighbours_Å": "O 1.80, O 1.82, O 2.30, Al 2.37", "guest's_Bader_charge_e": 0.61, "cell's_moment_μB": 3.0, "guest's_Hirshfeld_moment_μB": 2.83, "highest_filled_level": {"over_the_film's_valence_edge_eV": 1.25, "share_on_the_guest": 0.77}, "lowest_empty_level": {"over_the_film's_valence_edge_eV": 2.83, "share_on_the_guest": 0.8}, "film's_strain_energy_eV": 3.18, "atoms_within_3.6_Å_of_the_guest_xyz": "O 1.40 -0.79 0.80; O -1.57 0.58 -0.72; O -1.36 -1.78 0.52; Al -0.21 2.28 0.60; Al 0.33 -2.27 1.00; Al -0.94 1.46 -2.11; Al -2.53 -0.90 -0.61; Al 2.78 -0.49 -0.26; O 0.59 0.87 -2.74; O -0.29 1.65 2.45; O 0.81 -2.96 -0.53; O -0.35 2.86 -1.33; N 2.90 1.24 -0.98; O -0.21 -1.54 -3.00; Al 2.69 2.23 0.61; O -1.62 -0.95 3.02"}, "hops": [{"top_eV": 1.02, "neighbours_at_the_top_Å": "O 1.86, O 1.99, N 2.05, O 2.53", "next_site_eV": 0.82, "neighbours_there_Å": "O 1.81, O 1.84, N 2.22, Al 2.48", "guest_moves_Å": 2.7, "film's_largest_move_Å": 0.6, "lesser_sites_passed": 1}, {"top_eV": 1.2, "neighbours_at_the_top_Å": "O 1.83, O 1.83, Al 2.31, O 2.40", "next_site_eV": 0.89, "neighbours_there_Å": "O 1.91, O 1.97, O 2.02, Al 2.29, O 2.49", "guest_moves_Å": 1.4, "film's_largest_move_Å": 0.4}, {"top_eV": 2.08, "neighbours_at_the_top_Å": "O 1.80, O 1.82, O 2.30, Al 2.37", "next_site_eV": 0.78, "neighbours_there_Å": "O 1.92, O 2.11, O 2.19, O 2.30, O 2.51", "guest_moves_Å": 3.1, "film's_largest_move_Å": 0.9, "lesser_sites_passed": 1}, {"top_eV": 1.06, "neighbours_at_the_top_Å": "O 1.93, O 2.04, O 2.28, Al 2.42, O 2.51", "next_site_eV": 0.54, "neighbours_there_Å": "O 1.90, O 1.95, O 2.24, O 2.49", "guest_moves_Å": 3.1, "film's_largest_move_Å": 0.6, "lesser_sites_passed": 3}, {"top_eV": 1.33, "top_is": "the highest point of a pull or a band, as no saddle converged", "neighbours_at_the_top_Å": "O 1.92, O 2.13, N 2.20, Al 2.47, O 2.56, Al 2.60", "next_site_eV": 0.53, "neighbours_there_Å": "O 1.89, O 1.96, O 2.24, O 2.51", "guest_moves_Å": 0.1, "film's_largest_move_Å": 0.6}, {"top_eV": 1.55, "neighbours_at_the_top_Å": "O 1.85, O 1.91, N 2.46, O 2.49, Al 2.65", "next_site_eV": 0.05, "neighbours_there_Å": "N 2.02, O 2.11, O 2.18, O 2.46", "guest_moves_Å": 4.2, "film's_largest_move_Å": 0.3}], "film's_bonds_changed_at_the_end": {"broken": {"Al–O": 2}, "made": {"Al–O": 2}}, "lasting_change_in_the_film_eV": 0.06}}}, "run_times": ["further relaxations at one charge, in r²SCAN at the searches' cutoff, in our DFT code, 2 runs (113 atoms): 120 to 139 s each on one H100.", "a stretch of the search for hops, in r²SCAN at the searches' cutoff, in our DFT code, 3 runs (113 atoms): 815 to 1,586 s each on one H100.", "searches for saddles and their ends with a learned potential, and not DFT, 2 runs (113 atoms): 171 to 212 s each on one shared H100.", "saddles from proposed paths, in r²SCAN at the searches' cutoff, in our DFT code (113 atoms): 204 s on one H100.", "bands that could complete a lower chain, in r²SCAN at the searches' cutoff, in our DFT code (113 atoms): 95 s on one H100.", "single points in r²SCAN, with the search for lower states, in our DFT code, 8 runs (112 to 113 atoms): 38 to 680 s each on 8 vCPUs (AMD EPYC 9755).", "single points in r²SCAN, then r²SCAN+rVV10, then PBEsol, with the search for lower states, in our DFT code, 5 runs (113 atoms): 192 to 388 s each on 8 vCPUs (AMD EPYC 9755).", "single points in HSE06, then DD-PBE0, with the search for lower states, in our DFT code, 5 runs (113 atoms): 29 to 38 s each on one H100.", "relaxations of the film with the guest taken out, in r²SCAN at the searches' cutoff, in our DFT code, 2 runs (112 atoms): 156 to 158 s each on 4 vCPUs (AMD EPYC 9755)."]}